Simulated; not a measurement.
{"title": "NH* → N* + H*, bridging the two atoms of one dimer (Ge and Ge) on Ge(001)-2×1", "sort": "decomposition of an adsorbed fragment", "process": "epitaxy on Ge from the vapour, or its doping, pretreatment or contamination", "equation": "NH* → N* + H*", "surface": "Ge(001)-2×1: rows of dimers, eight to a cell. It is clean but for the reacting site. The site is the two atoms of one dimer (Ge and Ge), which the group bridges. In the equation, * marks a group on the surface.", "series": [{"series": "decomposition of an adsorbed fragment, as the reaction changes (crystal: Ge; face: (001)-2×1; cover of the other sites: none; bridging the two atoms of one dimer (Ge and Ge))", "what_changes": "the reaction", "here": "NH* → N* + H*"}, {"series": "decomposition of an adsorbed fragment, as the crystal changes (reaction: NH* → N* + H*; face: (001)-2×1; cover of the other sites: none; site: the two atoms of one dimer, bridged)", "what_changes": "the crystal", "here": "Ge, bridging the two atoms of one dimer (Ge and Ge)"}, {"series": "decomposition of an adsorbed fragment, as the site changes (reaction: NH* → N* + H*; crystal: Ge; face: (001)-2×1; cover of the other sites: none)", "what_changes": "the site", "here": "bridging the two atoms of one dimer (Ge and Ge)"}], "method": {"slab": "The slab has 7 atomic layers, and was built at the bulk's r²SCAN+rVV10 lattice constants. Its lowest two layers are held, as is the underside's ending of H. The top's reconstruction and cover were chosen, and weren't tested against others. For this record DFT relaxed all but the 64 held atoms of the slab's 146 (Ge₁₁₂NH₃₃), in a periodic cell of 16.00 by 16.00 Å at 90° (2.56 nm²) that is 25 Å high.", "dft": "Plane-wave PAW DFT in our DFT code, with a cutoff of 510 eV (around which the plane waves fade out), the single k-point (0.25, 0.25), Gaussian smearing of 0.02 eV and a dipole correction. Structures were converged on r²SCAN+rVV10's own forces, to 0.03 eV/Å unless a doubt says otherwise, by our optimiser, in which a learned potential only chooses the next point. Each energy is then a single point with a search for lower electronic states, magnetic ones included. The values in HSE06-D3(BJ), rev-vdW-DF2 and RPBE are such single points on r²SCAN+rVV10's structures, and not those methods' own minima or saddles. RPBE has no dispersion term, so can put a state that dispersion binds, as it does a large adsorbed molecule, far too high.", "search": "Paths were searched with the potential PET-MAD (PET-MAD-S 1.6, learned from r²SCAN without spin), with D3(BJ) added. From 4 choices of reacting atoms it relaxed 98 poses with the bonds half made, tried to climb from 5 of them to saddles, and drove the bonds from 26 other starts, and found 3 paths, repeats included. 3 of the lowest paths were then tried in DFT. The record gives one that runs downhill from the gas if there is one, and otherwise the lowest, preferring those without side reactions. Each saddle has a negative curvature in DFT, and was followed down on both sides. A lower path, or another reaction altogether, may exist.", "zero_point_terms": "They are harmonic, from the vibrations of 8 atoms at and around the reacting bonds, with all the others held. Each is for r²SCAN+rVV10's own states, and needn't suit a method whose value is between others.", "warnings": "The optimiser's points go through the program's interface for dynamics, which can warn of a trajectory's energy whenever the search jumps to an unrelated structure. A real change of electronic state at a given structure shows against its single point, and is then listed as a doubt."}, "known_errors": ["This sort of step missed our check against measurements. Against a barrier that we estimated from the measured lifetime of SiH₃ on Si(001) and an assumed prefactor, with zero-point terms added and the lowest of our mechanisms, r²SCAN+rVV10 was 0.34 eV too low (36% of its size). On the same structures the error was 0.34 eV (37%) in HSE06-D3(BJ), 0.53 eV (56%) in rev-vdW-DF2, 0.40 eV (43%) in RPBE.", "In 94 random steps of this kind, a second search with two to four times the tries found a path more than 0.1 eV lower, or one with no barrier, in 6, where barriers averaged 1.0 eV. Six slower ones hadn't ended, and neither search can find a mechanism that wasn't among its routes.", "On our structures, mostly of non-metals, VASP's single points repeated 133 of r²SCAN+rVV10's barriers to 0.008 eV on average (1% of their mean size), and 159 reaction energies to 0.012 eV (1%). A finer k-mesh moved such values by under 0.01 eV on average (under 1%), and by 0.17 eV at most.", "Energies are electronic ones, extrapolated to no smearing, with no zero-point, thermal or entropy terms and no spin–orbit coupling. They hold for this slab and coverage, and the slab's size wasn't varied for this case."], "doubts": ["Some of these results are doubtful; see the notes after them."], "reacting_bonds": {"site_and_mechanism": "the group's H moves to a surface Ge atom that is two bonds from its site", "bonds_to_form": ["H146–Ge16"], "bonds_to_break": ["N145–H146"]}, "outcome": "One saddle was found on the path.", "values": [{"quantity": "barrier, with further reactions", "definition": "The energy of the saddle less that of the surface before the step. It isn't that of the equation as written, since other bonds have changed too (in the surface before the step, Ge11–Ge12 parted).", "eV": {"r²SCAN+rVV10": 2.16, "HSE06-D3(BJ)": 2.38, "rev-vdW-DF2": 2.01, "RPBE": 2.1}, "agreement": "The slab's 3 methods with dispersion span 0.37 eV, or 17% of r²SCAN+rVV10's value.", "zero_point_term_to_add_eV": {"r²SCAN+rVV10": -0.17}}, {"quantity": "reverse barrier", "definition": "The energy of the saddle less that of the path's end.", "eV": {"r²SCAN+rVV10": 1.04, "HSE06-D3(BJ)": 1.09, "rev-vdW-DF2": 0.84, "RPBE": 0.91}, "agreement": "The slab's 3 methods with dispersion span 0.25 eV, or 24% of r²SCAN+rVV10's value.", "zero_point_term_to_add_eV": {"r²SCAN+rVV10": -0.06}}, {"quantity": "reaction energy, with further reactions", "definition": "The energy of the path's end less that of the surface before the step. It's negative where the step releases energy. The product is the minimum in which this path ends, and may not be the lowest. It isn't that of the equation as written, since other bonds have changed too (in the surface before the step, Ge11–Ge12 parted).", "eV": {"r²SCAN+rVV10": 1.12, "HSE06-D3(BJ)": 1.29, "rev-vdW-DF2": 1.18, "RPBE": 1.19}, "agreement": "The slab's 3 methods with dispersion agree on the sign, and span 0.17 eV, or 15% of r²SCAN+rVV10's value. RPBE, without dispersion, has the same sign as r²SCAN+rVV10.", "zero_point_term_to_add_eV": {"r²SCAN+rVV10": -0.11}}, {"quantity": "reaction energy to the lowest product found, with further reactions", "definition": "The same equation's energy, to the lowest product found, which DFT relaxed from a like state that this or another case had reached on the same face. In it Ge16 is bonded to H146, Ge32, Ge28 and Ge15; N145 is bonded to Ge11 and Ge12; H146 is bonded to Ge16. It isn't that of the equation as written, since other bonds have changed too (in the surface before the step, Ge11–Ge12 parted).", "eV": {"r²SCAN+rVV10": 0.78, "HSE06-D3(BJ)": 1.01, "rev-vdW-DF2": 0.89, "RPBE": 0.91}, "agreement": "The slab's 3 methods with dispersion agree on the sign, and span 0.23 eV, or 29% of r²SCAN+rVV10's value. RPBE, without dispersion, has the same sign as r²SCAN+rVV10."}], "rate_constants": {"about": "log₁₀ of rates in s⁻¹ over one saddle at one site, by harmonic transition-state theory. Each takes its method's energies, and r²SCAN+rVV10's quantum vibrations of the atoms that the zero-point terms cover, with those under 50 cm⁻¹ raised to that. The spread is that of the methods with dispersion. It isn't the whole error, since tunnelling, other paths, anharmonic motion and the other atoms' entropy are left out. None is given where a barrier is too low for the theory, or from a molecule that the method binds by under 3kT. They haven't been checked against measurements, and aren't rates of growth or etching.", "tables": [{"of": "Backwards from the path's end over the saddle.", "rates": [{"celsius": 300, "log10_per_second": {"r²SCAN+rVV10": 4.0, "HSE06-D3(BJ)": 3.6, "rev-vdW-DF2": 5.8, "RPBE": 5.2}, "spread_in_decades": 2.2}, {"celsius": 400, "log10_per_second": {"r²SCAN+rVV10": 5.3, "HSE06-D3(BJ)": 4.9, "rev-vdW-DF2": 6.8, "RPBE": 6.3}, "spread_in_decades": 1.9}, {"celsius": 500, "log10_per_second": {"r²SCAN+rVV10": 6.3, "HSE06-D3(BJ)": 5.9, "rev-vdW-DF2": 7.6, "RPBE": 7.1}, "spread_in_decades": 1.7}]}]}, "states": {"about": "All of these are r²SCAN+rVV10's, unless a key names another method. An atom's number is its place in the cell, and a bonded neighbour is any atom within about 1.3 times the sum of the covalent radii, which at a saddle can be a mere contact. Energies count from the surface before the step, with any arriving gas far away. An imaginary wavenumber is from DFT's curvature along a direction that the optimiser's model gave, so its size is a lower limit. Stiff vibrations are the harmonic ones above 1300 cm⁻¹, of the atoms around the reacting bonds alone. Bader's charges are left out where their basins were doubtful, and on a slab with covalent bonds between like atoms, where their signs can mislead. Löwdin's are on another scale, and are too positive by the electrons that their orbitals miss, as their mean shows. A slab's gap and edges are those of the whole thin slab at its k-points, surface states and underside included, so they aren't the material's own. Those points omit Γ, so they can overstate even the slab's gap, and serve only to compare states. The dipole is the whole cell's, and is positive where its positive end is on top.", "in_order": [{"state": "the surface before the step", "is": "a minimum", "energy_eV": 0.0, "lengths_Å": {"H146–Ge16": 3.33, "N145–H146": 1.02}, "stiff_vibrations_per_cm": [3426], "bonded_neighbours_Å": {"Ge16": "Ge32 2.52, Ge28 2.52, Ge15 2.53", "N145": "H146 1.02, Ge12 1.81, Ge11 1.96", "H146": "N145 1.02"}, "loewdin_charges_e": {"Ge16": -0.11, "N145": -0.76, "H146": 0.31, "mean of all atoms": 0.03}, "gap_eV": {"r²SCAN+rVV10": 0.67, "HSE06-D3(BJ)": 1.01}, "band_edges_from_the_vacuum_eV": {"r²SCAN+rVV10": {"highest_filled": -5.03, "lowest_empty": -4.36}, "HSE06-D3(BJ)": {"highest_filled": -5.12, "lowest_empty": -4.11}}, "dipole_e_Å": -0.08}, {"state": "the path's start", "is": "a minimum", "energy_eV": 0.0, "lengths_Å": {"H146–Ge16": 3.31, "N145–H146": 1.02}}, {"state": "the saddle", "is": "a saddle", "energy_eV": 2.16, "lengths_Å": {"H146–Ge16": 1.68, "N145–H146": 1.79}, "angles_deg": {"N145–H146–Ge16": 137}, "imaginary_wavenumber_per_cm": 964, "stiff_vibrations_per_cm": [1312], "bonded_neighbours_Å": {"Ge16": "H146 1.68, Ge15 2.45, Ge28 2.45, Ge32 2.55", "N145": "Ge12 1.76, Ge11 1.86", "H146": "Ge16 1.68"}, "loewdin_charges_e": {"Ge16": 0.0, "N145": -0.73, "H146": 0.09, "mean of all atoms": 0.03}, "gap_eV": {"r²SCAN+rVV10": 0.62, "HSE06-D3(BJ)": 0.96}, "dipole_e_Å": -0.12}, {"state": "the path's end", "is": "a minimum", "energy_eV": 1.12, "lengths_Å": {"H146–Ge16": 1.53, "N145–H146": 4.28}, "stiff_vibrations_per_cm": [2068], "bonded_neighbours_Å": {"Ge16": "H146 1.53, Ge32 2.44, Ge28 2.45, Ge15 2.50", "N145": "Ge12 1.72, Ge11 1.80", "H146": "Ge16 1.53"}, "loewdin_charges_e": {"Ge16": 0.13, "N145": -0.78, "H146": 0.0, "mean of all atoms": 0.03}, "gap_eV": {"r²SCAN+rVV10": 0.54, "HSE06-D3(BJ)": 0.9}, "dipole_e_Å": -0.16}]}, "structures": {"about": "Positions in Å of the reacting groups and the atoms that hold them, with the vacuum along +z. The slab is periodic in its plane, so two bonded atoms may be printed a cell apart. The minima and saddles are r²SCAN+rVV10's.", "the path's start": "Ge11 8.17 7.91 15.91; Ge12 11.50 8.01 15.03; Ge15 8.95 11.97 14.88; Ge16 11.34 12.03 15.74; Ge28 12.00 10.21 14.12; Ge32 11.91 13.89 14.12; N145 10.10 8.15 16.16; H146 10.17 9.06 16.62", "the saddle": "Ge11 8.49 8.24 16.14; Ge12 11.55 8.12 15.11; Ge15 8.74 12.04 14.74; Ge16 11.08 11.76 15.41; Ge28 12.03 10.12 13.86; Ge32 11.93 13.87 14.27; N145 10.28 8.73 16.18; H146 10.78 10.44 16.40", "the path's end": "Ge11 8.32 7.98 16.10; Ge12 11.45 7.95 15.19; Ge15 8.76 12.00 14.85; Ge16 11.22 12.03 15.30; Ge28 12.00 10.06 14.08; Ge32 11.93 14.02 14.06; N145 10.11 8.06 16.26; H146 11.57 12.05 16.79"}, "notes_on_the_results": {"doubts": ["As relaxed, the surface differs from the surface as it was built and described: it has lost 1 Ge–Ge bond.", "As the surface before the step was relaxed, Ge11–Ge12 parted, so it may differ from its description.", "The search met a form of the surface 0.49 eV below the one that it began from, and energies count from the lower. A state that doesn't share that form may be too high by about as much."]}, "run_times": ["relaxations with the learned potential PET-MAD and D3(BJ) (146 atoms): 39 s on 8 vCPUs (Intel Xeon).", "r²SCAN+rVV10 relaxation in our DFT code, with the learned potential PET-MAD choosing the steps, 5 runs (146 atoms): 174 to 624 s each on 16 vCPUs (AMD EPYC, AMD EPYC 9755, Intel Xeon).", "r²SCAN+rVV10 single point in our DFT code, with a search for lower electronic states, 8 runs (146 atoms): 236 to 807 s each on 16 vCPUs (AMD EPYC, AMD EPYC 9755, Intel Xeon).", "search for the step's paths with the learned potential PET-MAD and D3(BJ) (146 atoms): 2,028 s on 16 vCPUs (AMD EPYC).", "r²SCAN+rVV10 search for saddles and their ends in our DFT code, with the learned potential PET-MAD choosing the steps (146 atoms): 5,793 s on 16 vCPUs (Intel Xeon).", "rev-vdW-DF2 single point in our DFT code, with a search for lower electronic states, 2 runs (146 atoms): 284 to 426 s each on 16 vCPUs (AMD EPYC 9755, Intel Xeon 6975P-C).", "RPBE single point in our DFT code, with a search for lower electronic states, 2 runs (146 atoms): 306 to 388 s each on 16 vCPUs (AMD EPYC 9755).", "a run of our DFT code that needed more memory, 2 runs (146 atoms): 989 to 1,154 s each on 16 vCPUs (AMD EPYC 9755).", "HSE06-D3(BJ) single point in our DFT code, with a search for lower electronic states, 2 runs (146 atoms): 38 to 48 s each on one H100.", "rev-vdW-DF2 single points on 2 structures in our DFT code, with a search for lower electronic states (146 atoms): 822 s on 16 vCPUs (AMD EPYC 9755).", "RPBE single points on 2 structures in our DFT code, with a search for lower electronic states (146 atoms): 757 s on 16 vCPUs (AMD EPYC 9755).", "HSE06-D3(BJ) single points on 2 structures in our DFT code, with a search for lower electronic states (146 atoms): 90 s on one H100.", "r²SCAN+rVV10 force constants by finite differences in our DFT code, 3 runs (146 atoms): 1,141 to 2,924 s each on 16 vCPUs (AMD EPYC, AMD EPYC 9755, Intel Xeon 6975P-C).", "search for the lowest product with the learned potential PET-MAD and D3(BJ) (146 atoms): 710 s on 16 vCPUs (AMD EPYC)."]}